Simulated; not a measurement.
{"formula": "MnCo2", "space_group": "Fd-3m", "property": "magnetic ground state among collinear orders", "method": {"name": "r²SCAN", "program": "dft", "known_error": "On metals of V to Ni other than oxides and halides in our tests, it told rightly whether a magnet has a net moment or is an antiferromagnet in 82 of 96, made strong magnets' net moments 14% too large on average, and gave moments to 13 of 22 that have no magnetic order. Its competing phases and elements may have used any of our builds. Put on one zero, their energies agreed within 0.13 meV per atom in nine of ten, but about one magnetic run in fifty ended in another state."}, "notes": ["The moments are spins alone, and a site's is that within a sphere whose radius is about 0.4 of its atom's shortest bond.", "Moments that are too large can reverse the polarisation's sign, as they do in iron.", "r²SCAN puts the magnetic metals Cr, Fe and Co too low in energy beside many of their compounds, so one that has been made can seem unstable, most of all where that element is among its competing phases.", "In our tests r²SCAN made most magnetic metals' net moments too large, a few by over half. A weak moment can be several times too large, and even a large one may not be real.", "r²SCAN's large moments on Mn made several metals' volumes over 5% too large in our tests."], "caution": "Some of these results are doubtful; see the notes after them.", "structure": {"origin_choice": 2, "cell": {"a": 6.652}, "sites": [["Mn", "8a", 0.125, 0.125, 0.125], ["Co", "16d", 0.5, 0.5, 0.5]], "relaxed_in": "r²SCAN", "starting_structure": "a calculated one from the Open Quantum Materials Database"}, "values": {"magnetic_order": "ferromagnetic", "kind_of_order_is_decided_in_this_method": true, "net_moment_μB_per_formula_unit": 7.41, "magnetisation_T": 2.35, "site_moments_μB": {"Mn": 3.79, "Co": 1.97}, "spin_polarisation_at_fermi_level_percent": -67, "list_of_orders": [{"order": "parallel spins", "energy_meV_per_magnetic_atom": 0}, {"order": "spins opposed in none of the Co–Co pairs at 2.35 Å and half of the Co–Mn pairs at 2.76 Å", "energy_meV_per_magnetic_atom": 107}, {"order": "spins opposed in 1/4 of the Co–Co pairs at 2.35 Å and 3/8 of the Co–Mn pairs at 2.76 Å", "energy_meV_per_magnetic_atom": 146}, {"order": "Co opposed to Mn (spins opposed in none of the Co–Co pairs at 2.35 Å and all of the Co–Mn pairs at 2.76 Å) (1.6 μB on Co)", "energy_meV_per_magnetic_atom": 277}]}, "ground_state": {"method": "r²SCAN", "program": "dft", "energy_above_hull_meV_per_atom": 66}, "notes_on_the_results": {"notes": ["By their coarse meshes of k-points, the list's energies can be several meV off.", "The polarisation is averaged over about 0.1 eV, and is negative since it favours the minority spin.", "The crystal lies 66 meV per atom above another structure of this formula, one from our own calculations in space group Cmmm.", "This is the lowest state found from ten collinear starts. The list's distances and energies, per Mn or Co atom, are from rougher runs with fewer k-points, on the structure relaxed from parallel spins. With the two compared states relaxed and with the full k-points, the best other state lies 108 meV per Mn or Co atom higher. The list leaves out further states, from +173 up."]}}